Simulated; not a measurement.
{"formula": "CuCdNp2O8", "space_group": "Cmmm", "property": "magnetic ground state among collinear orders", "method": {"name": "r²SCAN", "program": "dft", "known_error": "On compounds of Ce, Yb and the actinides in our tests, it told rightly whether a magnet has a net moment or is an antiferromagnet in 29 of 41, and gave moments to 30 of 43 that have no magnetic order."}, "notes": ["The moments are spins alone, and a site's is that within a sphere whose radius is about 0.4 of its atom's shortest bond.", "The values with spin–orbit coupling rest on a further run, with no atom moved and the spins started along c. All the others leave it out. A small change in an actinide's spin doesn't show that the coupling matters little.", "A partly filled 5f shell has several states in r²SCAN, and a calculation can end in one that is up to 0.1 eV per atom above the lowest, with another gap and another ranking of the magnetic orders.", "The moments on neptunium are the spins alone, without the orbital moment, which opposes the spin and is usually as large or larger. The real moments on neptunium, and their order, may be quite different, or they may vanish.", "r²SCAN puts the filled 5f levels of neptunium too high and the empty ones too low, so the real gap may be much wider than r²SCAN's, as it was by 1.5 to 2 eV in our tests of three dioxides."], "caution": "Some of these results are doubtful; see the notes after them.", "structure": {"cell": {"a": 6.665, "b": 6.665, "c": 7.024}, "sites": [["Cu", "2a", 0, 0, 0], ["Cd", "2d", 0, 0, 0.5], ["Np", "4l", 0, 0.5, 0.2458], ["O", "4i", 0, 0.2955, 0], ["O", "4j", 0, 0.3167, 0.5], ["O", "8o", 0.2152, 0, 0.2376]], "relaxed_in": "r²SCAN", "starting_structure": "a calculated one from the Alexandria database"}, "values": {"magnetic_order": "antiferromagnetic", "kind_of_order_is_decided_in_this_method": false, "net_moment_μB_per_formula_unit": 0.0, "site_moments_μB": {"Cu": [0.66, -0.66], "Np": [0.94, -0.94]}, "with_spin_orbit": {"sizes_of_spin_moments_μB": {"Cu": 0.66, "Np": 0.85}}, "without_it_on_the_same_k_points": {"sizes_of_spin_moments_μB": {"Cu": 0.66, "Np": 0.94}}, "list_of_orders": [{"order": "the ground state's order (spins opposed in none of the Np–Np pairs at 3.45 Å, all at 3.57 Å, none of the Cu–Np pairs at 3.75 Å and none of the Cu–Cu pairs at 4.71 Å)", "energy_meV_per_magnetic_atom": -0.8}, {"order": "parallel spins", "energy_meV_per_magnetic_atom": 0}, {"order": "spins opposed in all of the Np–Np pairs at 3.45 Å, all at 3.57 Å, half of the Cu–Np pairs at 3.75 Å and half of the Cu–Cu pairs at 4.71 Å", "energy_meV_per_magnetic_atom": 0.1}, {"order": "Cu opposed to Np (spins opposed in none of the Np–Np pairs at 3.45 Å, none at 3.57 Å, all of the Cu–Np pairs at 3.75 Å and none of the Cu–Cu pairs at 4.71 Å)", "energy_meV_per_magnetic_atom": 10.2}]}, "ground_state": {"method": "r²SCAN", "program": "dft", "energy_above_hull_meV_per_atom": 44}, "notes_on_the_results": {"notes": ["By their coarse meshes of k-points, the list's energies can be several meV off.", "The magnetic order is undecided, since the lowest states are too close to rank with confidence. One of them has a net moment of 3.0 μB per formula unit, and the values are for another. Spins are parallel out to 3.45 Å, and opposed in all of the Np–Np pairs at 3.57 Å and in none of the Cu–Np pairs at 3.75 Å. The spins form (001) layers 1.7 to 3.6 Å apart, three up and three down.", "This is the lowest state found from 15 collinear starts. The list's distances and energies, per Cu or Np atom, are from rougher runs with fewer k-points, on the structure relaxed from parallel spins. With the full k-points, and relaxed only where that promised a gain, this state lies 0.8 meV per Cu or Np atom below parallel spins. Relaxing this order promised next to no gain, so its structure is the one to which the parallel start relaxed. In the rougher runs, an opposed order at +0.1 meV per Cu or Np atom has a gap in r²SCAN that is 0.20 eV wider than parallel spins'. The list leaves out further states, from +1.3 up."]}}